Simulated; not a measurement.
{"formula": "Zn2CoF6", "space_group": "C2/c", "property": "band gap", "method": {"name": "HSE06, without phonons or spin–orbit coupling", "program": "dft", "known_error": "In our tests on 44 magnetic insulators of 3d metals, HSE06 missed the measured gap, mostly an edge of absorption, by 0.7 eV on average, and was usually too wide."}, "notes": ["Whether the gap is direct is judged in the zone of the magnetic cell, which is twice as large as the crystal's primitive cell and folds its bands.", "Excitations within a partly filled d shell can absorb light far below this gap.", "The remaining notes are on the crystal's structure and ground state.", "r²SCAN+U can choose the wrong magnetic order, or give one to a crystal that really has none."], "caution": "The crystal's structure or ground state is in some doubt; see the notes after the results.", "values": {"band_gap_eV": 4.51, "gap_type": "direct", "least_direct_gap_eV": 4.51, "sizes_of_the_largest_moments_within_atomic_spheres_μB": {"Co": 2.62}}, "structure": {"cell": {"a": 8.639, "b": 9.954, "c": 5.022, "beta": 106.59}, "sites": [["Zn", "8f", 0.1704, 0.0968, -0.0009], ["Co", "4e", 0, 0.4004, 0.25], ["F", "8f", 0.0989, 0.0884, 0.5885], ["F", "8f", 0.1378, 0.2813, 0.1016], ["F", "8f", 0.1478, 0.4521, 0.6359]], "relaxed_in": "r²SCAN+U (U = 2.3 eV on Co)", "starting_structure": "a calculated one from the Alexandria database"}, "ground_state": {"method": "r²SCAN+U", "program": "dft", "energy_above_hull_meV_per_atom": 84, "band_gap_eV": 3.55, "magnetic_order": "antiferromagnetic", "kind_of_order_is_decided_in_this_method": false}, "notes_on_the_results": {"notes": ["The remaining notes are on the crystal's structure and ground state.", "The magnetic order is undecided, since the lowest states are too close to rank with confidence.", "The gap depends on the order: in r²SCAN+U and on the same k-points, another state, with a net moment of 3.0 μB per formula unit, has a gap that is 0.08 eV narrower."]}, "run_times": {"this_property": ["HSE06 single point with band energies (36 atoms, 12 k-points, bands at 6 k-points, spin-polarised): 70 s on 16 vCPUs (AMD EPYC)."]}}